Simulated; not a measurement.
{"molecule": "YCl2", "what": "How yttrium dichloride ionises, takes up an electron and breaks into ions, in the gas", "formula": "Cl2Y", "about": "Each species is calculated as one molecule in vacuum, in its lowest form found. Molecules are chosen to fill series, and some have never been made.", "series": ["The ions of MCl2, in the gas", "The ions of YX2, in the gas", "The ions of YClₙ, in the gas", "Ions by the loss of Cl from MCl2, in the gas", "Ions by the loss of X from YX2, in the gas", "Ions by the loss of Cl from YClₙ, in the gas"], "method": {"program": "PySCF 2.15.1, with density fitting. Our own code converges most of its orbitals, by direct minimisation, moves the atoms, and does some of its sums in a faster order.", "structures": "Relaxed in ωB97X-D3(BJ) and def2-TZVP (def2-SVP on C and H past 12 atoms), with core potentials beyond Kr, and with diffuse s and p functions for an anion. Differences of its forces gave the harmonic vibrations. Hirshfeld's charges and spins rest on spherical, spin-restricted Hartree–Fock atoms in their ground configurations, with fractional fillings.", "search": "A neutral's shapes, conformers and spins were searched with the learned potential OrbMol-v2, and then with DFT. Each ion was relaxed in its likely spins, first in def2-SVP, from the neutral's structure, from forms that the potential proposed and, with up to 8 atoms, from stretched and bent ones. It's the lowest form that any start reached, even if its bonds changed. Other isomers weren't searched for, and may lie lower.", "energies": "Differences of single points on those structures, with all electrons and scalar relativity (X2C), in x2c-TZVPPall with diffuse s, p and d functions (on H, x2c-TZVPall with a diffuse s). Each electronic state is the lowest found in ωB97X-D3(BJ), and the other methods start from it. Open shells are unrestricted, and so is a singlet where that was found to lower it. The main method is ωB97M-V, whose VV10 term is added after convergence, and B2GP-PLYP is a double hybrid. Each species has the spin that is lowest in ωB97M-V, unless all three other functionals put another lower. PBE0, and r²SCAN more so, tend to spread a hole or an extra electron too widely, which makes such ions too stable. An anion counts only if it holds its electron, in ωB97M-V and at its own structure, since the energy of one that doesn't depends on the basis.", "CCSD(T)": "On BHandHLYP's determinant of the same state, in x2c-QZVPPall with diffuse s to f functions (on H, x2c-TZVPPall with diffuse s and p). The empty orbitals are cut to the natural ones with fillings over about 10⁻⁴, and MP2 adds the rest. The valence is correlated, with the outer core of groups 1 to 12 and the filled d shell of groups 13 and 14. It isn't extrapolated to a complete basis.", "shared_terms": "Every method's value includes the same spin–orbit shift, from two-component X2C with Boettger's screening, in a split-valence basis, with 30% exact and 70% non-collinear Slater exchange, whose spin part is scaled where a transition metal's spin would otherwise change. In tests that scaling itself lowered a state by up to 0.14 eV (2% of an ionisation energy), and which states had it isn't recorded. The shift can also miss much of a degenerate level's lowering, which matters most in small radicals of heavy metals. Adiabatic values and thresholds are for 0 K, with the same unscaled zero-point energies. Vertical ones have none. An affinity is positive where the anion lies below the neutral.", "neutrals_whose_search_was_refined_in_PBE0-D3(BJ)_in_dft": ["YCl2", "YCl"]}, "checks_against_measurements": ["On 24 measured vertical ionisation energies of transition metals' compounds (d⁰ and d¹⁰ halides and oxides, metallocenes and two carbonyls), ωB97M-V is off by a mean of 0.22 eV (2.3%), which passes the limit of 5% that was set beforehand, as do its trends. It had no case like this one, so this counts as unchecked.", "On 23 measured adiabatic ionisation energies of transition metals' compounds (small oxides, carbonyls, Cp compounds and three monofluorides), ωB97M-V is off by a mean of 0.22 eV (2.9%), which passes the limit of 5% that was set beforehand, as do its trends. It had no case like this one, so this counts as unchecked.", "On 36 measured adiabatic electron affinities of transition metals' compounds (mostly oxides and carbonyls, with only two halides), ωB97M-V is off by a mean of 0.20 eV (9.8%), which passes the limit of 12% that was set beforehand, as do its trends. It had no case like this one, so this counts as unchecked.", "On 14 measured vertical detachment energies (two thirds of them of metal halides' closed-shell anions), ωB97M-V is off by a mean of 0.13 eV (2.7%), but that is too few to judge. It gave no value for 1 more. Its mean signed error is -2.0%, and its largest is 0.22 eV. Its differences between related molecules are 17% off, and 5 of the 5 that are clearly not zero have the right sign. The other methods' mean errors are PBE0-D3(BJ) 11.1% on 14, r²SCAN-D4 15.0% on 14, B2GP-PLYP-D3(BJ) 5.4% on 14, CCSD(T) 1.2% on 14.", "On 16 measured thresholds of dissociative ionisation (of halomethanes, three hydrides and three carbonyls), ωB97M-V is off by a mean of 0.25 eV (2.1%), which passes the limit of 3% that was set beforehand, as do its trends. It had no case like this one, so this counts as unchecked.", "Vertical affinities and the other thresholds have no check of their own."], "check_of_the_search": "120 of these molecules, of up to 25 atoms, were drawn at random and calculated again from other starts, with twice the search. Of 63 main-group ones, 59 kept their ionisation energies and adiabatic affinity within 0.05 eV (about 0.5% of an ionisation energy), and in 1 a value changed by over 0.2 eV or only one search found the ion. Of 57 with a transition metal, 54 kept their ionisation energies and adiabatic affinity within 0.05 eV (about 0.5% of an ionisation energy), and in none a value changed by over 0.2 eV or only one search found the ion.", "check_in_a_second_code": "Psi4 1.11 repeated ωB97M-V's single points for 56 small molecules drawn at random, from its own first guess and with no search for the electronic state. Of 99 adiabatic ionisation energies and affinities, 88 agree within 0.02 eV (about 0.2% of an ionisation energy, or 1% of an affinity), and 9 differ by over 0.1 eV. In 8 of those Psi4's total energies are the higher, as they would be if it stopped in a higher state. The median difference is 0.3 meV. ", "ionisation": {"vertical_ionisation_energy": {"eV": {"ωB97M-V": 6.65, "PBE0-D3(BJ)": 6.71, "r²SCAN-D4": 6.64, "B2GP-PLYP-D3(BJ)": 6.72, "CCSD(T)": 6.72}, "agreement": "They agree on its sign, and span 0.08 eV (1% of ωB97M-V's).", "of_which_eV": {"spin–orbit": 0.0}}, "adiabatic_ionisation_energy": {"eV": {"ωB97M-V": 6.56, "PBE0-D3(BJ)": 6.57, "r²SCAN-D4": 6.52, "B2GP-PLYP-D3(BJ)": 6.63, "CCSD(T)": 6.64}, "agreement": "They agree on its sign, and span 0.12 eV (2% of ωB97M-V's).", "of_which_eV": {"zero-point": 0.01, "spin–orbit": 0.0}}, "the_ion's_relaxation_from_the_neutral's_structure_in_ωB97M-V_eV": -0.1, "the_orbital_that_is_emptied_in_ωB97M-V": {"percent_on": {"Y 5s": 63, "Y 4d": 22, "beyond the free atoms' filled and partly filled shells": 14}, "rms_radius_Å": 1.9, "without_that_electron_it_is_a": "singlet"}}, "attachment": {"vertical_electron_affinity": {"eV": {"ωB97M-V": 1.42, "PBE0-D3(BJ)": 1.29, "r²SCAN-D4": 1.14, "B2GP-PLYP-D3(BJ)": 1.38, "CCSD(T)": 1.57}, "agreement": "They agree on its sign, and span 0.43 eV (30% of ωB97M-V's).", "of_which_eV": {"spin–orbit": 0.0}}, "adiabatic_electron_affinity": {"eV": {"ωB97M-V": 1.59, "PBE0-D3(BJ)": 1.36, "r²SCAN-D4": 1.19, "B2GP-PLYP-D3(BJ)": 1.52, "CCSD(T)": 1.64}, "agreement": "They agree on its sign, and span 0.45 eV (28% of ωB97M-V's).", "of_which_eV": {"zero-point": 0.01, "spin–orbit": 0.0}}, "anion's_vertical_detachment_energy": {"eV": {"ωB97M-V": 1.71, "PBE0-D3(BJ)": 1.53, "r²SCAN-D4": 1.39, "B2GP-PLYP-D3(BJ)": 1.62, "CCSD(T)": 1.72}, "agreement": "They agree on its sign, and span 0.33 eV (19% of ωB97M-V's).", "of_which_eV": {"spin–orbit": 0.0}}, "the_ion's_relaxation_from_the_neutral's_structure_in_ωB97M-V_eV": -0.16, "the_extra_electron's_orbital_in_the_relaxed_anion_in_ωB97M-V": {"percent_on": {"Y 5s": 70, "Y 4d": 23, "beyond the free atoms' filled and partly filled shells": 7}, "rms_radius_Å": 2.4, "without_that_electron_it_is_a": "doublet"}}, "breaking": {"a_threshold_is": "The least energy that an electron has to bring, for two parts at rest in their lowest forms. An ion can appear later than that, since no barrier or rate of breaking is calculated, and attachment happens only at the molecule's resonances, which aren't calculated either. A negative threshold means that the step gives out energy. To break a bond into neutrals or an ion pair, an electron usually has to excite the molecule first, which can take several eV more than the energy given. Only the breaks that are listed were calculated, and another, such as one within a ligand or the loss of H2 or HX, may need less.", "breaks": [{"parts": [{"species": "YCl", "name": "yttrium monochloride", "spins": {"YCl": "singlet", "YCl⁺": "doublet", "YCl⁻": "doublet"}, "in_ωB97M-V_eV": {"adiabatic ionisation energy": 6.6, "adiabatic electron affinity": 0.51}}, {"species": "Cl", "name": "chlorine atom", "spins": {"Cl": "doublet", "Cl⁺": "triplet", "Cl⁻": "singlet"}, "in_ωB97M-V_eV": {"adiabatic ionisation energy": 12.99, "adiabatic electron affinity": 3.59}}], "thresholds": [{"bond dissociation energy at 0 K": "YCl2 → YCl + Cl", "eV": {"ωB97M-V": 4.86, "PBE0-D3(BJ)": 5.1, "r²SCAN-D4": 5.38, "B2GP-PLYP-D3(BJ)": 4.94, "CCSD(T)": 4.79}, "agreement": "They agree on its sign, and span 0.59 eV (12% of ωB97M-V's).", "of_which_eV": {"zero-point": -0.03, "spin–orbit": -0.04}}, {"dissociative ionisation": "e⁻ + YCl2 → YCl⁺ + Cl + 2 e⁻", "eV": {"ωB97M-V": 11.46, "PBE0-D3(BJ)": 11.47, "r²SCAN-D4": 11.57, "B2GP-PLYP-D3(BJ)": 11.46, "CCSD(T)": 11.46}, "agreement": "They agree on its sign, and span 0.11 eV (1% of ωB97M-V's).", "of_which_eV": {"zero-point": -0.02, "spin–orbit": -0.04}, "dissociation_energy_of_YCl2⁺_into_these_in_ωB97M-V_eV": 4.9}, {"dissociative ionisation": "e⁻ + YCl2 → YCl + Cl⁺ + 2 e⁻", "eV": {"ωB97M-V": 17.85, "PBE0-D3(BJ)": 18.07, "r²SCAN-D4": 18.41, "B2GP-PLYP-D3(BJ)": 17.83, "CCSD(T)": 17.69}, "agreement": "They agree on its sign, and span 0.72 eV (4% of ωB97M-V's).", "of_which_eV": {"zero-point": -0.03, "spin–orbit": -0.01}, "dissociation_energy_of_YCl2⁺_into_these_in_ωB97M-V_eV": 11.29}, {"dissociative attachment": "e⁻ + YCl2 → YCl⁻ + Cl", "eV": {"ωB97M-V": 4.35, "PBE0-D3(BJ)": 4.34, "r²SCAN-D4": 4.36, "B2GP-PLYP-D3(BJ)": 4.47, "CCSD(T)": 4.23}, "agreement": "They agree on its sign, and span 0.24 eV (6% of ωB97M-V's).", "of_which_eV": {"zero-point": -0.03, "spin–orbit": -0.08}, "dissociation_energy_of_YCl2⁻_into_these_in_ωB97M-V_eV": 5.94}, {"dissociative attachment": "e⁻ + YCl2 → YCl + Cl⁻", "eV": {"ωB97M-V": 1.28, "PBE0-D3(BJ)": 1.58, "r²SCAN-D4": 1.81, "B2GP-PLYP-D3(BJ)": 1.43, "CCSD(T)": 1.27}, "agreement": "They agree on its sign, and span 0.54 eV (42% of ωB97M-V's).", "of_which_eV": {"zero-point": -0.03, "spin–orbit": 0.0}, "dissociation_energy_of_YCl2⁻_into_these_in_ωB97M-V_eV": 2.87}, {"ion pair": "e⁻ + YCl2 → YCl⁺ + Cl⁻ + e⁻", "eV": {"ωB97M-V": 7.88, "PBE0-D3(BJ)": 7.95, "r²SCAN-D4": 8.0, "B2GP-PLYP-D3(BJ)": 7.95, "CCSD(T)": 7.93}, "agreement": "They agree on its sign, and span 0.12 eV (2% of ωB97M-V's).", "of_which_eV": {"zero-point": -0.02, "spin–orbit": 0.0}}]}], "notes": ["In ωB97M-V the lowest dissociative ionisation here is e⁻ + YCl2 → YCl⁺ + Cl + 2 e⁻, at 11.46 eV. It's the lowest in the other methods too.", "In ωB97M-V the lowest dissociative attachment here is e⁻ + YCl2 → YCl + Cl⁻, at 1.28 eV. It's the lowest in the other methods too."]}, "structures": [{"species": "YCl2", "spin": "doublet", "⟨S²⟩_in_ωB97M-V": 0.75, "in_ωB97X-D3(BJ)": {"parts": [{"part": "Y", "count": 1, "Hirshfeld_charge_e": 0.6, "Hirshfeld_spin": 0.96}, {"part": "Cl", "count": 2, "distances_Å": {"Y–Cl": 2.42}, "Hirshfeld_charge_e": -0.3, "Hirshfeld_spin": 0.02}], "angles_degrees": {"Cl–Y–Cl": [128]}, "zero_point_energy_eV": 0.05, "harmonic_wavenumbers_cm⁻¹": "60 358 391", "atoms_Å": "Y 0.000 0.000 0.000; Cl 2.417 -0.089 0.090; Cl -1.418 0.531 -1.889"}}, {"species": "YCl2⁺", "spin": "singlet", "starts_relaxed": {"by the learned potential": 22, "by DFT": 7}, "in_ωB97X-D3(BJ)": {"parts": [{"part": "Y", "count": 1, "Hirshfeld_charge_e": 1.31}, {"part": "Cl", "count": 2, "distances_Å": {"Y–Cl": 2.336}, "Hirshfeld_charge_e": -0.15}], "angles_degrees": {"Cl–Y–Cl": [114]}, "zero_point_energy_eV": 0.06, "harmonic_wavenumbers_cm⁻¹": "86 434 451", "atoms_Å": "Y 0.000 0.000 0.000; Cl 2.320 -0.162 -0.227; Cl -1.122 0.409 -2.008"}}, {"species": "YCl2⁻", "spin": "singlet", "spins_relaxed": ["singlet", "triplet"], "starts_relaxed": {"by the learned potential": 36, "by DFT": 14}, "in_ωB97X-D3(BJ)": {"parts": [{"part": "Y", "count": 1, "Hirshfeld_charge_e": -0.13}, {"part": "Cl", "count": 2, "distances_Å": {"Y–Cl": 2.505}, "Hirshfeld_charge_e": -0.44}], "angles_degrees": {"Cl–Y–Cl": [178]}, "zero_point_energy_eV": 0.038, "harmonic_wavenumbers_cm⁻¹": "28i 7i 283 333", "atoms_Å": "Y 0.000 0.000 0.000; Cl 2.119 -0.412 1.271; Cl -2.113 0.348 -1.297"}}], "run_times": ["ωB97X-D3(BJ) relaxations of a neutral species, with its vibrations, and its single points in four functionals and with spin–orbit coupling, and its ions at that structure, its Hartree–Fock orbitals and its dipole in small fields, in PySCF, 3 runs (1 to 3 atoms): 20 to 279 s each on 4 vCPUs (AMD EPYC).", "CCSD(T) in a quadruple-zeta basis, in PySCF, 3 runs (3 atoms): 49 to 294 s each on 8 vCPUs (AMD EPYC).", "search over the ions' shapes, conformers and spins, with the learned potential OrbMol-v2 (3 atoms): 22 s on 4 vCPUs (AMD EPYC).", "ωB97X-D3(BJ) relaxations of a cation, with its vibrations, and its single points in four functionals and with spin–orbit coupling, in PySCF, 3 runs (1 to 3 atoms): 14 to 133 s each on 4 vCPUs (AMD EPYC, Intel Xeon).", "ωB97X-D3(BJ) relaxations of an anion, with its vibrations, and its single points in four functionals and with spin–orbit coupling, in PySCF, 3 runs (1 to 3 atoms): 13 to 288 s each on 4 vCPUs (AMD EPYC).", "CCSD(T) in a quadruple-zeta basis, in PySCF, 6 runs (1 to 2 atoms): 6 to 194 s each on 4 vCPUs (AMD EPYC)."]}